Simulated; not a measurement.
{"formula": "Fe0.75Ni0.25Si", "space_group": "P2_13", "property": "random alloy", "of": {"alloy": "Fe1-xNixSi", "x": 0.25}, "method": {"name": "r²SCAN on a special quasirandom cell of 64 atoms, at 0 K and without the entropy of mixing", "program": "The DFT code, and icet 4.0 for the arrangement", "known_error": "We have no test on such alloys, and in our tests on eight alloys of two metals, the mixing energy missed the measured or fitted one by 17 meV per atom on average, and by 48 in Cu–Au."}, "notes": ["The cell's spins were started in the antiferromagnetic order that was found for FeSi. No other start was tried, so a lower state may exist, and a real alloy's spins may be disordered. The mixing energy is taken from each end member's own lowest state, which for NiSi has no moments.", "In our tests on metals, r²SCAN made strong magnets' moments 14% too large on average, and gave moments to many that have no magnetic order, which can also shift a mixing energy.", "The distances are means over each shared site's 13 nearest atoms.", "The formation energy is relative to ferromagnetic bcc Fe, ferromagnetic fcc Ni and diamond Si.", "r²SCAN puts the magnetic metals Cr, Fe and Co too low in energy beside many of their compounds, so one that has been made can seem unstable, most of all where that element is among its competing phases. In our tests, the formation energies of CoSb, Co₂P, Zr₂Co, HfCo₂, FeGe, FeSi and Cr₃Si lay about 0.1 to 0.2 eV per atom above measured ones, but those of Pt's alloys with Cr or Fe (CrPt₃, FePt, FePt₃ and Fe₃Pt) lay about as far below."], "values": {"mixing_energy_meV_per_atom": -32.5, "interaction_parameter_eV_per_shared_site": -0.346, "formation_energy_eV_per_atom": -0.332, "net_spin_moment_μB_per_atom": null, "mean_sizes_of_spin_moments_in_atomic_spheres_μB": {"Fe": 0.84, "Ni": 0.09}, "density_g_per_cm3": 6.48, "volume_Å3_per_atom": 10.85, "volume_above_vegards_law_percent": -1.5, "mean_nearest_neighbour_distances_Å": {"Fe–Fe": 2.72, "Fe–Ni": 2.72, "Fe–Si": 2.37, "Ni–Ni": 2.7, "Ni–Si": 2.39}}, "structure": {"cell": {"a": 4.427}, "sites": [[{"Fe": 0.75, "Ni": 0.25}, "4a", 0.1096, 0.1096, 0.1096], ["Si", "4a", 0.4067, 0.4067, 0.4067]], "relaxed_in": "r²SCAN", "starting_structure": "one between the relaxed FeSi and NiSi, both begun in the structure of FeSi, which is a calculated one from the Materials Project"}, "ground_state": {"method": "r²SCAN", "program": "dft", "energy_above_hull_meV_per_atom": 10}, "notes_on_the_results": {"notes": ["Among measured and predicted phases the hull is of Fe3NiSi4 (R3), and lies 42 meV per atom below the end members in this structure, from which the mixing energy is taken.", "The mixing energy takes the end members on the cell's own k-points, and would be −32.5 meV per atom with them on their usual meshes. In our tests on small cells of metals, the k-points left errors of up to 4 meV per atom in the mixing energy.", "Of its spins, 4 of the 23 on Fe ended reversed.", "The cell's net moment of 0.06 μB per atom doesn't count as a value, since it depends on how this one arrangement shares the atoms between the two directions of spin.", "The structure is the supercell's average, in FeSi's symmetry, and the atoms lie up to 0.07 Å from its sites. A learned potential took the relaxation's first steps, and DFT finished it.", "The crystal lies 10 meV per atom above another structure of this formula, one built by analogy with a form of MnFe₃Si₄, in space group R3. That structure has a formation energy of −0.341 eV per atom and 10.8 Å³ per atom, and is listed with 8 atoms in its primitive cell. On its own mesh of k-points, that structure's gap is zero in r²SCAN."]}, "run_times": {"this_property": ["r²SCAN single point, 11 runs: from 7 s (8 atoms, 5×5×5 k-mesh, spin-polarised) to 62 s (16 atoms, 216 k-points, spin-polarised, light settings) on 4 vCPUs, summing to 3.3 min.", "r²SCAN single point, 12 runs (spin-polarised): from 11 s (8 atoms, 500 k-points, light settings) to 45 s (16 atoms, 216 k-points, light settings) on 16 vCPUs (AMD EPYC), summing to 4.4 min.", "r²SCAN relaxation, 4 runs (8 atoms): from 12 s (432 k-points, spin-polarised, 5 steps) to 61 s (250 k-points, spin-polarised, 7 steps) on 4 vCPUs, summing to 2.3 min.", "r²SCAN relaxation, 6 runs (spin-polarised): from 19 s (8 atoms, 250 k-points, 7 steps) to 40 s (8 atoms, 1,024 k-points, 2 steps) on 16 vCPUs, summing to 2.9 min.", "r²SCAN single point (16 atoms, 432 k-points, spin-polarised, light settings): 3.2 min on 16 vCPUs (AMD EPYC).", "r²SCAN single point with band energies (16 atoms, 512 k-points, bands at 372 k-points, spin-polarised): 83 s on 16 vCPUs (AMD EPYC).", "The learned potential PET-OMat, first guess at the structure, which DFT may not use (8 atoms): 6 s on 4 vCPUs (Intel Xeon).", "r²SCAN single point, 5 runs (8 atoms): from 5 s (500 k-points, light settings) to 10 s (1,024 k-points) on 4 vCPUs (AMD EPYC), summing to 42 s.", "r²SCAN single point, 3 runs: from 21 s (8 atoms, 1,200 k-points) to 8.6 min (64 atoms, 150 k-points, spin-polarised) on 16 vCPUs (AMD EPYC), summing to 11 min.", "r²SCAN relaxation (8 atoms, 432 k-points, 6 steps): 15 s on 4 vCPUs (AMD EPYC).", "r²SCAN relaxation (64 atoms, 64 k-points, spin-polarised, 5 steps): 11 min on 16 vCPUs (AMD EPYC).", "r²SCAN single point with band energies (8 atoms, 500 k-points, bands at 162 k-points): 21 s on 4 vCPUs (AMD EPYC).", "The learned potential PET-OMat, relaxations of the shaken end members, with the choice of their supercell (64 atoms): 16 s on 4 vCPUs (Intel Xeon).", "icet and the learned potential PET-OMat, search for a special quasirandom structure, and its relaxation to start DFT from (64 atoms): 23 s on 4 vCPUs (Intel Xeon).", "Together these used 9.6 vCPU-hours.", "Its runs, timed or not, include those on its pure end members."]}}